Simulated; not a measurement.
{"material": "Mo₂S₃ on GaSb(110)", "family": "metallic compounds on III–V and II–VI semiconductors", "design": {"semiconductor": "GaSb", "face": "(110)", "contact": "Mo2S3"}, "name": "Mo₂S₃ on GaSb(110)", "semiconductor": "GaSb", "semiconductor_face": "(110)", "contact": "Mo2S3", "contact_structure": "relaxed from COD 1527605", "contact_space_group": "P2_1/m", "spin": "none, so any magnetic order is left out", "terminating_element": null, "segregated_element": null, "method": "Periodic cells of alternating semiconductor and contact, each with two interfaces and its own orientation of the contact, which takes the strain. The learned potential PET-MAD chose each cell's endings and arrangement. Our DFT code then relaxed all but the semiconductor's middle in r²SCAN (PAW, 480 eV). A barrier joins r²SCAN's Fermi level to the bulk's HSE06 band edges through the electrostatic potential in that middle, with spin–orbit coupling in the valence edge. It and the interface energy are means of the cell's two interfaces. The interface energy is against the bulk semiconductor and the strained contact, whose strain energy is the learned potential's, at the chemical potentials given, which are in the middle of any range that is left free, and against the pure element for any added atoms. That with no reservoir has each cell at the potentials that favour it least, of those that the two crystals allow. A relaxation has settled once its forces are under 0.12 eV/Å and the next step promises under 0.03 eV, or once they are under 0.35 eV/Å and two steps have gained under 0.03 eV.", "check_against_measurements": {"summary": "This method failed its comparison with measurements on such contacts. Against 47 published barriers of cleanly laid contacts on III–V crystals, nearly all pure metals and two on an antimony-covered face, it was 0.30 eV off (root mean square), and 0.19 eV too low on average. The difference between two contacts on one crystal was 0.22 eV off, which is worse than the 0.17 eV of predicting none, though the difference between two semiconductors under one metal did beat that. These compounds, the ordered alloys and interface energies are unchecked. So these values are this method's, and aren't known to be a real contact's.", "properties": {}}, "notes": ["with one cell, the barrier is that of the arrangement found, and another search could give a different one", "every interface is clean and at 0 K; the search lets the outer 3 to 4 Å of each crystal mix, which for a reactive metal can take up most or all of the contact, as that may be only 11 Å thick", "the search is short and can miss the lowest arrangement, and the barriers have no image lowering or band bending", "the k-mesh is shifted to leave out the zone's centre, so states at a band's very edge aren't sampled; a negative barrier means that the Fermi level lies in the band, and its size is rough", "VASP supplied the band edges' small steps from the k-mesh to the true extrema, and the spin–orbit shift"], "caution": "Some of these results are doubtful; see the notes after them.", "electron_barrier_eV": 0.58, "hole_barrier_eV": -0.05, "hse06_band_gap_eV": 0.54, "interface_energy_J_per_m2": 0.21, "interface_energy_with_no_reservoir_J_per_m2": 0.65, "values_are": "means over the cells", "cells_without_a_result": 0, "barrier_standard_error_eV": 0.14, "barrier_standard_error_is": "from the 0.14 eV by which such a contact's cells usually scatter", "chemical_potentials_against_the_elements_eV": {"Ga": -0.23, "Sb": -0.23, "Mo": -1.02, "S": -0.68}, "cells": [{"contact_face": "(001)", "contact_strains_percent": [1.3, -0.1], "area_angstrom2": 79.8, "formula": "Ga44Mo24S41Sb40", "electron_barrier_eV": 0.58, "hole_barrier_eV": -0.05, "interface_energy_J_per_m2": 0.21, "rough_electron_barriers_at_the_semiconductors_upper_and_lower_faces_from_the_field_in_its_middle_eV": [0.52, 0.65], "k_mesh": [4, 2, 1], "largest_force_eV_per_angstrom": 0.11, "relaxation_settled": true, "thickest_mixed_layer_angstrom": 0.7, "contact_atoms": 65, "contact_atoms_over_3.6_angstrom_from_the_semiconductors": 51, "structure_from_the_learned_potential": {"lattice_angstrom": [[0.0, 6.132, 0.0], [-13.008, 0.0, 0.0], [-2.586, -1.392, 44.697]], "species": ["S", "S", "S", "S", "Mo", "Mo", "Mo", "Mo", "Mo", "Mo", "Mo", "Mo", "S", "S", "S", "S", "S", "S", "S", "S", "Ga", "Sb", "Sb", "Sb", "Ga", "Ga", "Ga", "Sb", "Sb", "Ga", "Ga", "Ga", "Sb", "Sb", "Ga", "Ga", "Sb", "Sb", "Ga", "Sb", "Ga", "Sb", "Ga", "Ga", "Sb", "Sb", "Sb", "Sb", "Ga", "Ga", "Ga", "Sb", "Sb", "Sb", "Ga", "Ga", "Ga", "Sb", "Sb", "Sb", "Ga", "Ga", "Ga", "Sb", "Sb", "Sb", "Ga", "Ga", "Ga", "Sb", "Sb", "Sb", "Ga", "Ga", "Ga", "Sb", "Sb", "Sb", "Ga", "Ga", "Ga", "Sb", "Sb", "Ga", "Ga", "Sb", "Ga", "Ga", "Ga", "Sb", "Sb", "Ga", "Sb", "Sb", "Sb", "Ga", "Sb", "Ga", "Ga", "S", "Ga", "Sb", "Ga", "Ga", "Ga", "S", "S", "S", "S", "S", "S", "S", "S", "Mo", "Mo", "Mo", "Mo", "Mo", "Mo", "Mo", "Mo", "S", "S", "S", "S", "S", "S", "S", "S", "Mo", "Mo", "Mo", "Mo", "S", "S", "S", "S", "S", "S", "S", "S", "Mo", "Mo", "Mo", "Mo", "S", "S", "S", "S"], "cartesian_positions_angstrom": [[-0.59, 4.871, -20.004], [-7.094, 4.875, -19.986], [-10.335, 4.886, -19.918], [-3.835, 4.862, -19.93], [-0.401, 1.134, -18.631], [-6.928, 1.138, -18.579], [-4.021, 1.165, -18.58], [-10.488, 1.164, -18.538], [-2.058, 3.475, -18.526], [-12.097, 3.528, -18.498], [-5.614, 3.528, -18.493], [-8.578, 3.506, -18.408], [-8.697, 5.927, -17.514], [-2.196, 5.95, -17.481], [-5.476, 5.837, -17.32], [-11.977, 5.839, -17.328], [-3.838, 2.869, -17.006], [-10.389, 2.86, -16.896], [-0.577, 2.701, -16.877], [-7.035, 2.707, -16.779], [-2.172, 0.332, -15.174], [-8.647, 5.052, -14.388], [-4.083, 4.572, -14.145], [-0.257, 4.582, -14.148], [-6.565, 3.466, -14.087], [-10.769, 3.491, -14.18], [-2.174, 2.668, -13.951], [-6.451, 1.575, -12.086], [-10.888, 1.596, -12.13], [-8.679, 0.085, -12.022], [-4.308, 6.036, -11.926], [-0.009, 6.05, -11.934], [-2.161, 1.421, -11.661], [-8.673, 4.636, -9.839], [-6.519, 3.048, -9.847], [-10.821, 3.042, -9.867], [-4.372, 4.591, -9.71], [-12.962, 4.594, -9.72], [-2.163, 3.114, -9.657], [-6.53, 1.551, -7.621], [-8.674, 6.108, -7.618], [-10.813, 1.554, -7.629], [-4.363, 6.151, -7.575], [-12.975, 6.146, -7.58], [-2.163, 1.519, -7.544], [0.0, 4.599, -5.42], [-8.672, 4.599, -5.42], [-4.336, 4.599, -5.42], [-10.84, 3.066, -5.42], [-6.504, 3.066, -5.42], [-2.168, 3.066, -5.42], [-10.84, 1.533, -3.252], [-6.504, 1.533, -3.252], [-2.168, 1.533, -3.252], [-8.672, 0.0, -3.252], [-4.336, 0.0, -3.252], [0.0, 0.0, -3.252], [-8.672, 4.599, -1.084], [-4.336, 4.599, -1.084], [0.0, 4.599, -1.084], [-6.504, 3.066, -1.084], [-2.168, 3.066, -1.084], [-10.84, 3.066, -1.084], [-6.504, 1.533, 1.084], [-2.168, 1.533, 1.084], [-10.84, 1.533, 1.084], [-4.336, 0.0, 1.084], [0.0, 0.0, 1.084], [-8.672, 0.0, 1.084], [-4.336, 4.599, 3.252], [0.0, 4.599, 3.252], [-8.672, 4.599, 3.252], [-2.168, 3.066, 3.252], [-10.84, 3.066, 3.252], [-6.504, 3.066, 3.252], [-2.168, 1.533, 5.42], [-10.84, 1.533, 5.42], [-6.504, 1.533, 5.42], [0.0, 0.0, 5.42], [-8.672, 0.0, 5.42], [-4.336, 0.0, 5.42], [-8.692, 4.573, 7.556], [-4.33, 4.591, 7.561], [-6.498, 3.065, 7.599], [-2.152, 3.051, 7.609], [-13.003, 4.609, 7.614], [-10.87, 3.04, 7.616], [-8.687, 0.084, 9.612], [-4.36, 0.014, 9.7], [-2.138, 1.489, 9.785], [-6.53, 1.574, 9.808], [-12.976, 6.073, 9.841], [-10.853, 1.59, 9.861], [-4.372, 4.402, 11.695], [-8.636, 4.617, 11.714], [-2.158, 3.031, 11.97], [-0.014, 4.609, 12.08], [-10.815, 3.131, 12.126], [-6.547, 2.987, 12.134], [-8.61, 0.192, 13.5], [-4.613, 5.984, 13.7], [-2.325, 1.216, 13.938], [-10.517, 1.515, 13.956], [-6.518, 1.341, 13.953], [-12.713, 0.306, 14.15], [-4.744, 4.75, 15.835], [-11.389, 4.744, 15.9], [-1.522, 4.602, 16.043], [-8.11, 4.51, 15.993], [-9.808, 1.616, 16.306], [-3.112, 1.65, 16.408], [-6.461, 1.534, 16.367], [-12.939, 1.473, 16.616], [-6.299, 3.958, 17.46], [-3.304, 3.947, 17.53], [-9.857, 3.92, 17.538], [-12.806, 3.937, 17.592], [-8.244, 0.115, 17.541], [-4.661, 0.187, 17.605], [-11.173, 0.148, 17.697], [-1.72, 0.142, 17.684], [-8.091, 2.579, 18.92], [-4.814, 2.571, 18.968], [-1.607, 2.583, 19.014], [-11.277, 2.563, 19.066], [-3.215, 5.509, 19.309], [-6.469, 5.609, 19.086], [-9.626, 5.51, 19.29], [-12.967, 5.572, 19.223], [-3.046, 3.451, 20.852], [-6.584, 3.459, 20.749], [-9.519, 3.436, 20.818], [-13.08, 3.476, 20.793], [-3.17, 1.39, 21.861], [-6.416, 1.32, 21.635], [-9.68, 1.388, 21.855], [-12.905, 1.319, 21.665], [-4.846, 4.659, 21.892], [-8.036, 4.735, 22.087], [-11.304, 4.664, 21.903], [-1.557, 4.743, 22.114], [-4.95, 2.612, 22.933], [-7.901, 2.576, 22.96], [-11.443, 2.623, 22.946], [-1.386, 2.58, 22.974], [-4.815, 0.417, 24.56], [-8.04, 0.547, 24.461], [-11.312, 0.484, 24.622], [-1.476, 0.548, 24.467]]}, "structure_relaxed_in_r2scan": {"lattice_angstrom": [[0.0, 6.132, 0.0], [-13.008, 0.0, 0.0], [-2.585, -1.316, 44.586]], "species": ["S", "S", "S", "S", "Mo", "Mo", "Mo", "Mo", "Mo", "Mo", "Mo", "Mo", "S", "S", "S", "S", "S", "S", "S", "S", "Ga", "Sb", "Sb", "Sb", "Ga", "Ga", "Ga", "Sb", "Sb", "Ga", "Ga", "Ga", "Sb", "Sb", "Ga", "Ga", "Sb", "Sb", "Ga", "Sb", "Ga", "Sb", "Ga", "Ga", "Sb", "Sb", "Sb", "Sb", "Ga", "Ga", "Ga", "Sb", "Sb", "Sb", "Ga", "Ga", "Ga", "Sb", "Sb", "Sb", "Ga", "Ga", "Ga", "Sb", "Sb", "Sb", "Ga", "Ga", "Ga", "Sb", "Sb", "Sb", "Ga", "Ga", "Ga", "Sb", "Sb", "Sb", "Ga", "Ga", "Ga", "Sb", "Sb", "Ga", "Ga", "Sb", "Ga", "Ga", "Ga", "Sb", "Sb", "Ga", "Sb", "Sb", "Sb", "Ga", "Sb", "Ga", "Ga", "S", "Ga", "Sb", "Ga", "Ga", "Ga", "S", "S", "S", "S", "S", "S", "S", "S", "Mo", "Mo", "Mo", "Mo", "Mo", "Mo", "Mo", "Mo", "S", "S", "S", "S", "S", "S", "S", "S", "Mo", "Mo", "Mo", "Mo", "S", "S", "S", "S", "S", "S", "S", "S", "Mo", "Mo", "Mo", "Mo", "S", "S", "S", "S"], "cartesian_positions_angstrom": [[-0.585, 4.866, -19.958], [-7.096, 4.866, -19.918], [-10.325, 4.867, -19.9], [-3.837, 4.833, -19.918], [-0.394, 1.094, -18.622], [-6.911, 1.089, -18.551], [-4.005, 1.141, -18.561], [-10.485, 1.143, -18.498], [-2.04, 3.478, -18.524], [-12.115, 3.526, -18.489], [-5.614, 3.512, -18.457], [-8.551, 3.514, -18.373], [-8.69, 5.892, -17.434], [-2.187, 5.906, -17.452], [-5.465, 5.818, -17.271], [-11.982, 5.817, -17.29], [-3.823, 2.858, -16.993], [-10.399, 2.869, -16.884], [-0.563, 2.66, -16.872], [-7.024, 2.675, -16.75], [-2.189, 0.288, -15.166], [-8.663, 5.052, -14.398], [-4.052, 4.565, -14.117], [-0.312, 4.571, -14.121], [-6.536, 3.494, -14.149], [-10.822, 3.512, -14.261], [-2.19, 2.602, -13.962], [-6.448, 1.614, -12.115], [-10.904, 1.635, -12.166], [-8.683, 0.145, -12.044], [-4.33, 6.046, -11.903], [-0.001, 6.056, -11.913], [-2.167, 1.415, -11.63], [-8.678, 4.653, -9.875], [-6.53, 3.062, -9.849], [-10.821, 3.053, -9.872], [-4.383, 4.594, -9.7], [-12.958, 4.597, -9.711], [-2.166, 3.129, -9.649], [-6.54, 1.552, -7.628], [-8.676, 6.099, -7.625], [-10.808, 1.556, -7.637], [-4.367, 6.158, -7.571], [-12.975, 6.154, -7.574], [-2.165, 1.526, -7.546], [0.0, 4.599, -5.42], [-8.672, 4.599, -5.42], [-4.336, 4.599, -5.42], [-10.84, 3.066, -5.42], [-6.504, 3.066, -5.42], [-2.168, 3.066, -5.42], [-10.84, 1.533, -3.252], [-6.504, 1.533, -3.252], [-2.168, 1.533, -3.252], [-8.672, 0.0, -3.252], [-4.336, 0.0, -3.252], [0.0, 0.0, -3.252], [-8.672, 4.599, -1.084], [-4.336, 4.599, -1.084], [0.0, 4.599, -1.084], [-6.504, 3.066, -1.084], [-2.168, 3.066, -1.084], [-10.84, 3.066, -1.084], [-6.504, 1.533, 1.084], [-2.168, 1.533, 1.084], [-10.84, 1.533, 1.084], [-4.336, 0.0, 1.084], [0.0, 0.0, 1.084], [-8.672, 0.0, 1.084], [-4.336, 4.599, 3.252], [0.0, 4.599, 3.252], [-8.672, 4.599, 3.252], [-2.168, 3.066, 3.252], [-10.84, 3.066, 3.252], [-6.504, 3.066, 3.252], [-2.168, 1.533, 5.42], [-10.84, 1.533, 5.42], [-6.504, 1.533, 5.42], [0.0, 0.0, 5.42], [-8.672, 0.0, 5.42], [-4.336, 0.0, 5.42], [-8.696, 4.573, 7.551], [-4.327, 4.598, 7.568], [-6.498, 3.073, 7.602], [-2.151, 3.049, 7.623], [-13.004, 4.615, 7.624], [-10.876, 3.039, 7.622], [-8.695, 0.097, 9.602], [-4.363, 0.023, 9.708], [-2.137, 1.482, 9.803], [-6.532, 1.572, 9.802], [-12.976, 6.07, 9.864], [-10.863, 1.597, 9.873], [-4.387, 4.404, 11.699], [-8.642, 4.62, 11.685], [-2.149, 3.078, 11.956], [-0.017, 4.65, 12.139], [-10.819, 3.154, 12.129], [-6.57, 2.969, 12.129], [-8.631, 0.156, 13.513], [-4.637, 5.977, 13.716], [-2.352, 1.21, 13.881], [-10.498, 1.516, 13.941], [-6.558, 1.315, 13.96], [-12.744, 0.465, 14.2], [-4.75, 4.709, 15.834], [-11.339, 4.71, 15.897], [-1.534, 4.536, 16.038], [-8.095, 4.447, 16.012], [-9.788, 1.595, 16.302], [-3.117, 1.614, 16.358], [-6.456, 1.508, 16.37], [-12.936, 1.438, 16.568], [-6.275, 3.904, 17.485], [-3.319, 3.899, 17.528], [-9.86, 3.876, 17.556], [-12.785, 3.892, 17.586], [-8.236, 0.084, 17.548], [-4.65, 0.165, 17.604], [-11.151, 0.136, 17.685], [-1.72, 0.102, 17.665], [-8.09, 2.55, 18.938], [-4.795, 2.505, 18.928], [-1.606, 2.551, 18.997], [-11.28, 2.507, 19.023], [-3.213, 5.485, 19.291], [-6.463, 5.593, 19.075], [-9.63, 5.497, 19.285], [-12.955, 5.572, 19.183], [-3.061, 3.436, 20.811], [-6.576, 3.481, 20.725], [-9.546, 3.439, 20.791], [-13.05, 3.497, 20.754], [-3.164, 1.357, 21.844], [-6.439, 1.324, 21.6], [-9.686, 1.369, 21.843], [-12.925, 1.335, 21.637], [-4.835, 4.689, 21.827], [-8.033, 4.76, 22.015], [-11.307, 4.712, 21.846], [-1.545, 4.77, 22.01], [-4.939, 2.609, 22.868], [-7.913, 2.597, 22.903], [-11.438, 2.645, 22.887], [-1.407, 2.609, 22.912], [-4.817, 0.458, 24.475], [-8.04, 0.601, 24.395], [-11.309, 0.533, 24.569], [-1.468, 0.597, 24.389]]}}], "notes_on_the_results": {"notes": ["at hole barriers under −0.07 eV the Fermi level is inside r²SCAN's own valence band, whose holes may hold the barrier up", "the search could add or remove atoms at the chemical potentials given, as if from a reservoir, and the interface energy includes what that gained; had the two crystals been their only source, with pure elements left over, the same cells would give 0.65 J/m², or less if those elements reacted in turn", "the calculated gap is 0.2 to 0.4 eV narrower than the measured one"]}, "run_times": ["structure search with the learned potential PET-MAD, 3 runs (95 to 149 atoms): 505 to 1,031 s each on 16 vCPUs (AMD EPYC, Intel Xeon).", "r²SCAN relaxation in our DFT code (149 atoms): 224 s on 16 vCPUs (AMD EPYC).", "r²SCAN single point in our DFT code (149 atoms): 715 s on 16 vCPUs (AMD EPYC)."]}